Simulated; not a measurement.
{"formula": "Nb2Co21B6", "space_group": "Fm-3m", "property": "magnetic ground state among collinear orders", "method": {"name": "r²SCAN", "program": "dft", "known_error": "On metals of V to Ni other than oxides and halides in our tests, it told rightly whether a magnet has a net moment or is an antiferromagnet in 82 of 96, made strong magnets' net moments 14% too large on average, and gave moments to 13 of 22 that have no magnetic order. Its competing phases and elements may have used one too. Put on one zero, their energies agreed within 0.13 meV per atom in nine of ten, but about one magnetic run in fifty ended in another state."}, "notes": ["The moments are spins alone, and a site's is that within a sphere whose radius is about 0.4 of its atom's shortest bond.", "A label such as Co1 counts that element's sites, in the structure's order.", "Moments that are too large can reverse the polarisation's sign, as they do in iron.", "r²SCAN puts the magnetic metals Cr, Fe and Co too low in energy beside many of their compounds, so one that has been made can seem unstable, most of all where that element is among its competing phases.", "In our tests r²SCAN made most magnetic metals' net moments too large, a few by over half. A weak moment can be several times too large, and even a large one may not be real."], "caution": "Some of these results are doubtful; see the notes after them.", "structure": {"cell": {"a": 10.455}, "sites": [["Nb", "8c", 0.25, 0.25, 0.25], ["Co", "4a", 0, 0, 0], ["Co", "32f", 0.3834, 0.3834, 0.3834], ["Co", "48h", 0, 0.1713, 0.1713], ["B", "24e", 0.2743, 0, 0]], "relaxed_in": "r²SCAN", "starting_structure": "a calculated one from the Materials Project"}, "values": {"magnetic_order": "ferromagnetic", "kind_of_order_is_decided_in_this_method": true, "net_moment_μB_per_formula_unit": 24.98, "magnetisation_T": 1.02, "site_moments_μB": {"Nb": -0.24, "Co1": 2.1, "Co2": 0.76, "Co3": 1.62, "B": -0.08}, "spin_polarisation_at_fermi_level_percent": -39, "list_of_orders": [{"order": "parallel spins", "energy_meV_per_magnetic_atom": 0}, {"order": "spins opposed in none of the Co3–Co3 pairs at 2.33 Å, none of the Co2–Co2 pairs at 2.44 Å and all of the Co1–Co3 pairs at 2.53 Å", "energy_meV_per_magnetic_atom": 18.1}, {"order": "spins opposed in none of the Co3–Co3 pairs at 2.33 Å, half of the Co2–Co2 pairs at 2.44 Å and half of the Co1–Co3 pairs at 2.53 Å", "energy_meV_per_magnetic_atom": 69}]}, "ground_state": {"method": "r²SCAN", "program": "dft", "energy_above_hull_meV_per_atom": 22}, "notes_on_the_results": {"notes": ["By their coarse meshes of k-points, the list's energies can be several meV off.", "The polarisation is averaged over about 0.1 eV, and is negative since it favours the minority spin.", "This is the lowest state found from ten collinear starts. The list's distances and energies, per Co, are from rougher runs with fewer k-points, on the structure relaxed from parallel spins. With the two compared states relaxed and with the full k-points, the best other state lies 17.8 meV per Co higher. The list leaves out further states, from +87 up."]}}